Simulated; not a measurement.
{"formula": "Sr8As5Br", "space_group": "I-4", "property": "electric field gradients and quadrupole couplings", "method": {"name": "r²SCAN+rVV10", "program": "dft", "known_error": "In our tests on 74 crystals, 83 quadrupole couplings of various elements lay typically 10% from the measured ones, and within 25% four times in five, though small ones can be far off."}, "notes": ["The gradients are for atoms at rest. Vzz is the tensor's principal value of largest size. A coupling is the size of eQVzz/h, for the isotope's tabulated quadrupole moment Q (Stone, IAEA, INDC(NDS)-0833, 2021). A site's number counts its element's sites in the structure's order.", "The remaining notes are on the crystal's structure and ground state.", "The gap in r²SCAN+rVV10 is typically 20 to 30% too narrow, by our tests."], "values": {"sites": {"Sr1": {"Vzz_1e21_V_per_m2": 4.55, "asymmetry": 0.19, "isotope": "87Sr", "quadrupole_coupling_size_MHz": 33.6, "highest_NQR_line_MHz": 5.58}, "Sr2": {"Vzz_1e21_V_per_m2": 6.73, "asymmetry": 0.58, "isotope": "87Sr", "quadrupole_coupling_size_MHz": 49.6, "highest_NQR_line_MHz": 8.04}, "As1": {"Vzz_1e21_V_per_m2": 5.73, "asymmetry": 0.0, "isotope": "75As", "quadrupole_coupling_size_MHz": 43.1, "highest_NQR_line_MHz": 21.5}, "As2": {"Vzz_1e21_V_per_m2": 5.21, "asymmetry": 0.73, "isotope": "75As", "quadrupole_coupling_size_MHz": 39.2, "highest_NQR_line_MHz": 21.2}, "Br": {"Vzz_1e21_V_per_m2": 0.88, "asymmetry": 0.0, "Vzz_axis": "along c", "isotope": "79Br", "quadrupole_coupling_size_MHz": 6.59, "highest_NQR_line_MHz": 3.3}}}, "structure": {"cell": {"a": 9.457, "c": 9.433}, "sites": [["Sr", "8g", 0.0702, 0.3109, 0.9312], ["Sr", "8g", 0.0726, 0.17, 0.3067], ["As", "2a", 0, 0, 0], ["As", "8g", 0.1323, 0.2484, 0.6194], ["Br", "2c", 0, 0.5, 0.25]], "relaxed_in": "r²SCAN+rVV10", "starting_structure": "a calculated one, made by putting other elements into a structure from the Materials Project or the Crystallography Open Database and relaxing it with the learned potential PET-OMat"}, "ground_state": {"method": "r²SCAN+rVV10", "program": "dft", "energy_above_hull_meV_per_atom": 0, "magnetic_order": "none"}, "notes_on_the_results": {"notes": ["By Löwdin's projections, Br's p orbital along the axis of Vzz holds 1.78 electrons, and the two across it 1.78 each on average. These counts move charge from anions to cations, so they compare only between sites with like neighbours, and to about 0.03 electron. In our tests an imbalance of under 0.2 electron followed the gradient poorly."]}, "run_times": {"this_property": ["r²SCAN+rVV10 single point with electric field gradients (14 atoms, 96 k-points): 50 s on 4 vCPUs (Intel Xeon).", "r²SCAN+rVV10 single point (14 atoms, 96 k-points): 58 s on 4 vCPUs (Intel Xeon).", "Together these used 7.2 vCPU-minutes."]}}